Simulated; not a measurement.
{"formula": "Y3BiO3", "space_group": "C2/m", "property": "point defect", "of": {"defect": "Y vacancy", "site": ["Y", "4i", 0.1291, 0, 0.9038]}, "method": {"name": "r²SCAN supercell at one k-point, searched from several starting structures in PBEsol, corrected for its size, and set against HSE06's band edges", "program": "VASP 6.6.1, with our DFT code for the band edges and the permittivity, and pydefect 0.10.1 for the correction"}, "notes": ["At a charge of −1 or above, the vacancy's holes can bond the anions around it in many ways. So further starting structures brought those anions together, or moved one towards the empty site. The most promising new structures, if any, were also relaxed in r²SCAN, and count where it finds them clearly lower. A still lower one isn't ruled out."], "caution": "Some of these results are doubtful; see the notes after them.", "structure": {"cell": {"a": 13.114, "b": 3.897, "c": 11.737, "beta": 118.43}, "sites": [["Y", "4i", 0.1221, 0, 0.4403], ["Y", "4i", 0.1291, 0, 0.9038], ["Y", "4i", 0.3459, 0, 0.795], ["Bi", "4i", 0.3815, 0, 0.3197], ["O", "4i", 0.0623, 0, 0.1911], ["O", "4i", 0.3108, 0, 0.5922], ["O", "4i", 0.3374, 0, 0.9857]], "relaxed_in": "r²SCAN", "starting_structure": "a guess, made by putting other elements into another crystal's structure, and relaxing or resizing it with learned potentials"}, "values": {"host_band_gap_eV": 0.71, "stable_charges": [-2, -3], "further_charges_may_be_stable": true, "transition_levels": [{"charges": "-2/-3", "above_valence_band_eV": null, "below_conduction_band_eV": null}], "formation_energy_with_fermi_level_at_valence_band_top_eV": {"-2": null, "-3": 1.19}, "formation_energy_with_fermi_level_in_mid_gap_eV": 0.12, "growth_for_these_energies": {"favours_the_defect": "most", "chemical_potentials_from_elements_at_0_K_eV": {"Y": -1.33}, "in_equilibrium_with": ["the phases into which the crystal would decompose, in its place", "solid YBi from the Materials Project", "solid Y₂O₃ from the Materials Project", "solid Y₂BiO₂ from the Materials Project"]}, "opposite_growth": {"chemical_potentials_from_elements_at_0_K_eV": {"Y": -0.08}, "in_equilibrium_with": ["the phases into which the crystal would decompose, in its place", "solid YBi from the Materials Project", "solid Y₅Bi₃ from the Materials Project"], "adds_to_formation_energy_eV": 1.25}}, "ground_state": {"method": "r²SCAN", "program": "our DFT code", "energy_above_hull_meV_per_atom": 36, "magnetic_order": "none"}, "notes_on_the_results": {"notes": ["Charges from +1 to −3 were calculated, in a supercell of 70 atoms whose images lie 11.7 Å apart. There, at one mean-value k-point, away from Γ, VASP relaxed 16 defect structures with PBEsol, and then, with r²SCAN, the best at each charge that the defect held. A relaxation stops, often at its first step in the second functional, once it is predicted to gain under 4 meV more in the first or 8 meV in the second, and that gain is counted. One that runs out of steps may have up to 50 meV left. The size correction (after Kumagai and Oba) uses a static permittivity of 21 to 29 by axis. Of three sites it is on the one that is lowest at a charge of −3, by 1.11 and 1.16 eV in PBEsol. Its other charges were started only there, and on another site its levels may differ.", "Aligned by the mean electrostatic potential, HSE06's valence-band top lies 0.10 eV below r²SCAN's, and its conduction-band bottom 0.16 eV above r²SCAN's, whose gap is 0.45 eV with the supercell's settings. These values leave out spin–orbit coupling, which hardly changes the ground state's gap. Unless it is said below, a deep level stays put while those edges move, so its depth changes by that edge's shift.", "The level (−2/−3) isn't settled: at a charge of −2, not every starting structure settled in the search for a distortion that traps its hole. It isn't known whether the defect can turn positive.", "At a charge of −3, its 4 nearest O (at first 2.21 to 2.43 Å away) move by 0.3 to 0.8 Å outwards.", "These energies put the crystal 36 meV per atom above its competing phases of other formulas, so it is taken as level with them, which narrows the chemical potentials' range or fixes them.", "These further numbers aren't settled. With a calculated band mass of 0.3 free-electron masses, a hydrogen-like model would bind the hole at a charge of −2 by roughly 0.055 eV.", "Whether a charge more positive than −2 is stable isn't known, since that turns on an energy that this method can't give.", "These numbers aren't settled, and are only for information. With the Fermi level at the valence-band top, the formation energy came out at 1.10 eV or less at a charge of 0, 1.11 eV or less at −1 and 1.14 eV or less at −2. A bound isn't a run's energy, but that of the next charge with a weakly bound carrier added.", "O₂ is taken as no richer than at 1000 K and 1 bar, and all else is at 0 K. With the Fermi level less than 0.31 eV below the conduction-band bottom its energy is below zero, so it would form until it had pushed the Fermi level back.", "The remaining notes are on the crystal's structure and ground state.", "In r²SCAN, a gap as narrow as this crystal's is often half the real one, or less."], "on_the_method": {"known_error": "This sort of defect wasn't checked systematically, but donors' levels deeper than 0.1 eV were 0.4 eV from measured ones on average, and anion vacancies' 0.6 eV; formation energies were 0.5 eV off for Schottky and Frenkel pairs, nearly all in halides, and a like calculation of neutral oxygen vacancies was 0.8 eV off."}}, "run_times": {"this_property": ["Our DFT code, r²SCAN single point (14 atoms, 36 k-points): 9 s on 4 vCPUs (AMD EPYC).", "Our DFT code, HSE06 single point with band energies, 2 runs (14 atoms, 81 k-points): 3.1 min (bands at 3 k-points) and 4.1 min (bands at 1 k-point) on 16 vCPUs (AMD EPYC).", "Our DFT code, r²SCAN single point with band energies (14 atoms, 100 k-points, bands at 4 k-points): 19 s on 4 vCPUs (AMD EPYC).", "Our DFT code, r²SCAN DFPT Γ-point phonons, permittivity and Born charges with their ground state (14 atoms, 108 k-points, 192-point k-mesh for the density and further k-points of its own for the field's response): 4.4 min on 16 vCPUs (AMD EPYC).", "pydefect, finite-size charge corrections, 17 runs: 2 to 3 s each on 4 vCPUs, summing to 36 s.", "Its runs, timed or not, include those on the perfect crystal, and any on an element, but not those behind its hull of competing phases."]}}